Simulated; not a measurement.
{"formula": "Rb3MnCl7", "space_group": "P4/mbm", "property": "orbital make-up of the electronic states", "method": {"name": "r²SCAN+U+rVV10 (U = 1.7 eV on Mn), with Löwdin's projections of the states", "program": "our DFT code", "known_error": "In our tests on eleven compounds of Cr to Ni, VASP's U, which acts on other orbitals than our DFT code's, gave the d states 1 to 9 points more of the valence edge, in one made the lowest empty state another band's, and moved the d states' centre up by up to 0.4 eV and the anion's p down by up to 0.6 in the five where those were compared, while another choice of orbitals often changes a share by 10 to 60% of itself."}, "notes": ["Our DFT code projects the states on free atoms' orbitals, made orthogonal by Löwdin's method, and our own script averages over energy, so counts and shares are approximate.", "A shell's centre is the mean energy of the middle 80% of its filled states, over all its element's atoms, and its marks are the means around their 10% and 90% points. Its count includes its share of the bonds, so a formally empty shell has one too.", "Energies are from the valence-band top, and states are counted down to −12 eV, or −17 for Rb 4p and Cl 3p. A shell may have gaps between its marks, so its centre is a mean and needn't be a level. Weight in a distant band can pull a mark far out, and the centre too.", "The U lowers the filled states of the shell that it acts on and raises the empty ones, so these figures depend on its size.", "The shares of the highest filled and the lowest empty state are means over any states that are degenerate with them. Those within 0.3 eV can differ, since a flatter band nearby can outweigh that state.", "The rest of the states lies in shells that aren't named, such as most elements' outer s, or in no orbital, as between the atoms. Most metals' empty p shells aren't projected on, so their neighbours' counts and shares take in part of that weight.", "These states are calculated without spin–orbit coupling, which would split Rb 4p.", "The remaining notes are on the crystal's structure and ground state.", "In our tests on five chlorides and bromides, the gap in r²SCAN with a U was up to 1.5 eV too narrow.", "r²SCAN+U+rVV10 can choose the wrong magnetic order, or give one to a crystal that really has none."], "caution": "The crystal's structure or ground state is in some doubt; see the notes after the results.", "structure": {"cell": {"a": 9.539, "c": 6.813}, "sites": [["Rb", "2a", 0, 0, 0], ["Rb", "4h", 0.1768, 0.6768, 0.5], ["Mn", "2d", 0, 0.5, 0], ["Cl", "2b", 0, 0, 0.5], ["Cl", "4g", 0.1689, 0.6689, 0], ["Cl", "8k", 0.3814, 0.8814, 0.2393]], "relaxed_in": "r²SCAN+U+rVV10 (U = 1.7 eV on Mn)", "starting_structure": "a calculated one from the Alexandria database"}, "values": {"filled_shells": {"Rb 4p": {"electrons_per_atom": 6.0, "centre_eV": -8.74, "lower_mark_eV": -9.0, "upper_mark_eV": -8.6}, "Mn 3d": {"electrons_per_atom": 5.0, "centre_eV": -4.11, "lower_mark_eV": -4.8, "upper_mark_eV": -2.0}, "Cl 3p": {"electrons_per_atom": 5.5, "centre_eV": -1.58, "lower_mark_eV": -3.6, "upper_mark_eV": -0.2}}, "shares_within_0.3_eV_of_the_valence_band_top_percent": {"Cl 3p": 97, "the rest": 3}, "shares_within_0.3_eV_of_the_conduction_band_bottom_percent": {"Cl 3p": 60, "Mn 3d": 36, "the rest": 4}, "shares_of_the_highest_filled_state_percent": {"Cl 3p": 99, "the rest": 1}, "shares_of_the_lowest_empty_state_percent": {"Cl 3p": 57, "Mn 3d": 38, "the rest": 5}, "other_spins_edge_below_the_valence_band_top_eV": 0.02, "other_spins_edge_above_the_conduction_band_bottom_eV": 1.75, "top_and_bottom_have_opposite_spins": false}, "ground_state": {"method": "r²SCAN+U+rVV10", "program": "our DFT code", "energy_above_hull_meV_per_atom": 44, "magnetic_order": "ferromagnetic", "kind_of_order_is_decided_in_this_method": false}, "notes_on_the_results": {"notes": ["The highest energy at which Rb 4p holds most of the states is −8.54 eV, and the next band begins 3.65 eV above that.", "The remaining notes are on the crystal's structure and ground state.", "The magnetic order is undecided, since the lowest states are too close to rank with confidence.", "The gap depends on the order: in r²SCAN+U+rVV10 and on the same k-points, another state, with opposed spins and no net moment, has a gap that is 0.17 eV wider."]}, "run_times": {"this_property": ["Our DFT code, r²SCAN+U+rVV10 single point with density of states (22 atoms, 45 k-points, 288-point k-mesh for the density of states, spin-polarised): 3.0 min on 16 vCPUs (Intel Xeon)."]}}